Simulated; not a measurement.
{"formula": "IrF4", "space_group": "Cmce", "property": "effective masses", "method": {"name": "r²SCAN+rVV10 without spin–orbit coupling or phonons, as the bare bands' conductivity masses, averaged over each edge's carriers at 300 K", "program": "The DFT code and BoltzTraP2 26.3.1"}, "notes": ["The layers lie in the ac plane.", "A carrier's mass is the harmonic mean over directions.", "The distance to the next band is the least at one k-point, among the states within 0.1 eV of the edge.", "The masses are averaged over magnetic domains.", "A density-of-states mass is that of one band with both spins which would hold as many carriers.", "Spin–orbit coupling on its heavy atoms can change the masses markedly.", "The moments are held in their order, which a real crystal may have lost at 300 K. Another order, even of nearly the same energy, can halve or double a heavy mass.", "Coordinates of k are in the reciprocal axes of the conventional cell.", "The remaining notes are on the crystal's structure and ground state.", "Without a U, the gap in r²SCAN+rVV10 of a compound with moments on an open d shell can be several times too narrow.", "The magnetic orders were compared without spin–orbit coupling, which is strong on Ir, and can change which is lowest.", "r²SCAN+rVV10 can choose the wrong magnetic order, or give one to a crystal that really has none."], "caution": "Some of these results are doubtful; see the notes after them.", "structure": {"cell": {"a": 5.484, "b": 9.45, "c": 4.682}, "sites": [["Ir", "4a", 0, 0, 0], ["F", "8e", 0.25, 0.0882, 0.25], ["F", "8f", 0, 0.1559, 0.7499]], "relaxed_in": "r²SCAN+rVV10", "starting_structure": "a calculated one from the Alexandria database"}, "values": {"electron_mass_mₑ": 6.5, "electron_masses_by_direction_mₑ": {"along b": 3.5, "along a": 9.5, "along c": 14}, "electron_mass_within_layers_mₑ": 11, "electron_density_of_states_mass_mₑ": 5.9, "effective_density_of_conduction_states_at_300_K_per_cm3": 3.6e+20, "conduction_bottom_at": "Γ", "distance_to_the_next_conduction_band_of_its_spin_eV": 0.02, "distance_to_the_conduction_bottom_of_the_other_spin_eV": 0.69, "hole_mass_mₑ": 10, "hole_masses_by_direction_mₑ": {"along a": 9.0, "along b": 10, "along c": 11}, "hole_mass_within_layers_mₑ": 9.9, "hole_density_of_states_mass_mₑ": 11, "effective_density_of_valence_states_at_300_K_per_cm3": 9.4e+20, "valence_top_at": "near k = (0.44, 0.32, 0)", "distance_to_the_next_valence_band_of_its_spin_eV": 0.0, "distance_to_the_valence_top_of_the_other_spin_eV": 0.26}, "ground_state": {"method": "r²SCAN+rVV10", "program": "dft", "energy_above_hull_meV_per_atom": 43, "magnetic_order": "ferromagnetic", "kind_of_order_is_decided_in_this_method": false}, "notes_on_the_results": {"notes": ["The gap of these bands, 0.26 eV, is well under HSE06's, 1.73, so their edges may be other states than the real ones, or have other shapes.", "The remaining notes are on the crystal's structure and ground state.", "The crystal lies 43 meV per atom above another structure of this formula, one from the Materials Project in space group Fdd2.", "The magnetic order is undecided, since an order that lay near or below parallel spins in rougher runs has no final run on this structure.", "A distortion to a lower symmetry strains the crystal by up to 0.4% and shifts atoms by up to 0.09 Å, which is averaged out in the structure that is given."], "on_the_method": {"known_error": "We have no test on magnets or on bands as narrow as its electrons' and holes', whose masses depend strongly on the functional, and whose real carriers often hop as small polarons."}}, "run_times": {"this_property": ["r²SCAN+rVV10 single point with band energies, 6 runs (10 atoms, 336 k-points, spin-polarised): from 13 s (bands at 2 k-points) to 57 s (bands at 242 k-points) on 16 vCPUs, summing to 2.6 min.", "BoltzTraP2, band interpolation and Boltzmann transport (10 atoms, 6 bands, 579 irreducible k-points): 18 s on 4 vCPUs (AMD EPYC).", "Together these used 42 vCPU-minutes."]}}